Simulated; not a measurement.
{"material": "amorphous SiO₂/largely crystalline HfO₂ with an oxide layer of 75% Pr and 25% Zr", "family": "dipole layers between amorphous silica and largely crystalline hafnia", "design": {"dopant": "Zr", "codopant": "Pr", "share": 75}, "added_cations_1e14_per_cm2": {"Pr": 5.44, "Zr": 1.81}, "method": "Learned potentials made this structure. NEP89 quenched the two films, and PET-MAD relaxed them, and then, with every mass set to 25 u, melted the middle of the stack at 5000 K, held it at 3200 K for 4.5 ps, cooled it to 1400 K in 9 ps and then to 100 K, and relaxed it. r²SCAN in our DFT code at 500 eV (PAW, Γ point, dipole correction) then relaxed it for up to 12 steps, towards 0.12 eV/Å. Atoms tagged 0 stayed where the potentials put them, and those tagged 2 moved as one body. The undoped stacks' and crystalline oxides' values were calculated beforehand in our DFT code, with the same PAW files. A threshold shift is the vacuum step of a blank, which is the same stack with a layer of HfO₂, less this stack's. The learned potential is poor for open 4f shells, so it melted La in place of Pr, and only the DFT relaxation tells the two apart. There Pr is trivalent, with its 4f electrons held in the core, so their levels are left out of the gap.", "check_against_measurements": "This method missed its check: for six elements, differences between mean shifts were 0.32 V off, where 0.25 was allowed and predicting no change gives 0.44. That supports a large change's direction, and not its size. The other quantities are unchecked. No measured shift was compared for Pr. No measured shift was compared for Zr.", "limits": "There is no silicon channel, gate metal or fixed charge, and the layer was put at the interface by hand. The potentials have no explicit long-range electrostatics. PET-MAD's energies favour large dipoles more than r²SCAN's do, so it probably exaggerates differences between layers. The slab's free faces can set its gap. The melt's height is fixed by an assumed volume for each oxide, which the added thickness mostly repeats.", "note": "This is one small glass. Its step scatters from glass to glass by 0.6 to 1.2 V, depending on the layer, so only the mean of many is a prediction. A state's shares are as our DFT code divides it among the atoms, and another division would give other shares.", "caution": "Some of these results are doubtful; see the notes after them.", "zero_of_the_shifts": "The blank only adds HfO₂ to HfO₂, which should shift nothing, yet its vacuum step lies 0.26 ± 0.05 V from that of the stack with no layer, for an unknown cause. So the zero of these shifts is unsure by about that much, and those from the blank were mostly more negative than the measured ones.", "threshold_shift_of_all_cells_V": {"mean": -0.411, "standard_error": 0.062, "cells": 128, "mean_from_the_stack_with_no_layer": -0.146}, "r2SCAN": {"vacuum_step_hafnia_less_silica_eV": -0.971, "slab_gap_eV": 4.064, "highest_filled_state_shares": {"Si": 0.0, "O": 0.95, "Hf": 0.05, "Zr": 0.0, "Pr": 0.01}, "lowest_empty_state_shares": {"Si": 0.01, "O": 0.42, "Hf": 0.08, "Zr": 0.19, "Pr": 0.29}, "threshold_shift_V": -0.645, "largest_force_left_eV_per_angstrom": 0.083, "dopants": {"Pr": {"effective_coordination_number": 5.33, "oxygen_bond_angstrom": 2.387, "share_of_its_oxygens_on_Si": 0.27, "share_of_its_oxygens_on_Hf": 0.62}, "Zr": {"effective_coordination_number": 4.93, "oxygen_bond_angstrom": 2.072, "share_of_its_oxygens_on_Si": 0.33, "share_of_its_oxygens_on_Hf": 0.5}}, "Si_O_Si_bridges": 44, "oxygens_on_one_Si": 8, "O_O_bonds": 0}, "structure_from_the_learned_potentials": {"cell_angstrom": [10.5, 10.5, 29.0], "elements": "Si O Si O O O O O O Si O O O O Si Si O Si O Si O O O O Si O Si Si O O Si O O Si Si Si O O O Si O Si O O O Si Si Si Si O O O O O O O O O O O Si Si O O Si O O Si O O O O Hf O O O O O O O O O O O Hf Hf Hf O Hf O O O O O Hf Hf O O Hf O Hf O O O Hf O O O O Hf Hf O O Hf O O O O Hf Hf O O Hf Hf O O Hf O O Hf O O O Hf Hf O O O Hf O Hf O Hf O Zr Zr O O Pr O O O O Pr Pr O O O Pr Pr Pr O O O O", "tags": "111010101100101011100001100001100000100110101101111001101110001000011100111121222112111212221112212122221211222122212111211211122111122112212222111111111111111111111", "positions_angstrom": [[4.737, 9.822, 11.437], [9.951, 9.796, 11.832], [1.32, 7.482, 10.13], [9.895, 1.526, 5.946], [4.112, 9.438, 16.583], [2.95, 8.216, 5.224], [4.577, 8.998, 12.789], [3.954, 6.67, 8.649], [6.025, 0.316, 11.726], [6.912, 1.432, 12.477], [7.539, 0.433, 5.178], [5.524, 9.154, 5.149], [1.176, 7.405, 11.744], [8.316, 4.594, 7.59], [9.176, 0.294, 10.866], [4.426, 3.384, 8.472], [3.561, 2.93, 12.21], [7.154, 4.824, 8.656], [2.017, 2.38, 10.139], [0.412, 2.685, 6.489], [1.203, 8.597, 7.136], [1.874, 0.763, 8.114], [1.94, 2.366, 6.073], [6.746, 6.314, 9.304], [8.159, 5.966, 13.263], [10.326, 4.081, 5.924], [7.068, 9.426, 5.619], [8.041, 10.284, 8.219], [0.317, 2.795, 8.118], [4.957, 8.98, 10.033], [2.644, 1.75, 11.499], [9.375, 7.399, 7.17], [2.1, 6.208, 6.718], [9.219, 7.242, 5.552], [4.06, 9.236, 5.879], [2.875, 1.327, 6.924], [1.364, 1.435, 12.425], [3.12, 4.274, 8.144], [8.546, 5.795, 5.227], [6.666, 5.596, 10.788], [8.42, 1.431, 11.837], [1.636, 7.568, 5.946], [7.245, 6.243, 14.576], [5.764, 4.244, 8.119], [7.468, 4.256, 10.184], [4.896, 3.466, 11.437], [8.265, 1.59, 6.055], [3.972, 8.294, 8.921], [0.616, 6.666, 13.132], [4.709, 2.851, 9.966], [8.0, 10.24, 9.84], [0.289, 7.352, 5.019], [3.415, 0.221, 5.88], [9.495, 6.869, 13.272], [2.513, 8.498, 9.671], [9.588, 9.929, 7.883], [5.2, 5.065, 11.342], [4.17, 2.029, 15.976], [10.277, 1.073, 9.966], [7.849, 1.303, 7.634], [10.303, 8.498, 7.933], [2.657, 5.803, 8.193], [1.57, 6.044, 9.389], [7.112, 9.356, 7.251], [8.732, 4.411, 6.046], [4.313, 8.902, 7.43], [8.168, 8.371, 5.018], [0.968, 1.706, 9.105], [6.158, 2.883, 12.266], [10.46, 8.073, 9.481], [4.19, 2.051, 7.57], [7.878, 3.098, 5.553], [4.177, 10.074, 18.51], [0.654, 3.146, 19.796], [0.822, 5.915, 20.352], [5.325, 8.439, 18.752], [0.756, 4.233, 23.981], [6.12, 3.208, 17.979], [4.258, 4.233, 23.981], [0.757, 9.482, 23.982], [9.509, 1.824, 21.972], [2.477, 0.905, 18.347], [0.203, 3.046, 15.578], [7.758, 9.481, 23.981], [0.949, 9.926, 18.764], [4.13, 3.441, 17.325], [6.167, 7.037, 19.841], [4.259, 9.481, 23.981], [2.402, 6.996, 19.66], [6.008, 9.799, 22.162], [6.006, 1.826, 21.972], [9.509, 9.798, 22.161], [4.24, 6.2, 20.14], [1.165, 7.79, 14.273], [0.17, 4.193, 17.172], [2.507, 8.331, 23.552], [4.254, 7.041, 23.919], [7.94, 8.156, 19.585], [9.509, 3.082, 23.554], [2.098, 3.596, 17.468], [4.258, 5.666, 22.451], [7.76, 4.232, 23.982], [7.76, 7.04, 23.922], [4.259, 1.792, 23.928], [9.495, 6.864, 19.88], [2.508, 4.55, 22.163], [2.649, 0.014, 14.259], [4.332, 0.642, 20.348], [9.509, 4.546, 22.159], [6.008, 3.081, 23.555], [9.509, 8.33, 23.553], [9.467, 8.172, 16.7], [0.758, 7.04, 23.926], [4.26, 0.419, 22.456], [2.502, 7.077, 21.968], [1.289, 9.554, 16.824], [0.759, 1.791, 23.927], [9.338, 5.707, 18.259], [7.696, 4.344, 18.514], [0.859, 7.629, 16.346], [2.51, 1.829, 21.973], [7.711, 0.612, 20.25], [9.462, 1.918, 19.805], [2.508, 3.083, 23.556], [9.756, 0.454, 18.352], [4.758, 4.859, 16.1], [2.345, 2.22, 19.927], [6.009, 4.549, 22.163], [6.009, 7.074, 21.97], [6.003, 1.913, 19.785], [7.724, 5.697, 20.338], [0.796, 0.652, 20.4], [7.697, 3.084, 20.088], [7.759, 0.416, 22.454], [0.758, 5.668, 22.452], [4.092, 3.092, 19.44], [8.012, 4.517, 16.406], [7.758, 1.79, 23.924], [0.76, 0.419, 22.455], [10.466, 5.839, 16.001], [7.76, 5.666, 22.452], [9.511, 7.074, 21.97], [6.008, 8.331, 23.552], [2.509, 9.802, 22.164], [0.945, 9.974, 13.275], [8.209, 6.629, 16.412], [2.349, 6.819, 17.598], [2.724, 8.954, 19.486], [10.331, 3.092, 13.363], [0.945, 5.116, 13.159], [8.367, 4.357, 13.313], [10.474, 0.467, 14.497], [7.358, 6.441, 11.933], [4.861, 10.401, 14.652], [4.812, 7.168, 16.634], [6.845, 8.188, 16.341], [5.87, 0.637, 18.207], [0.351, 8.083, 19.094], [6.56, 3.699, 14.971], [1.743, 1.252, 15.974], [7.773, 9.758, 17.942], [9.248, 3.041, 18.08], [6.578, 6.113, 18.023], [3.474, 0.381, 11.235], [6.882, 1.341, 14.092]]}, "structure_after_r2SCAN": {"cell_angstrom": [10.5, 10.5, 29.0], "elements": "Si O Si O O O O O O Si O O O O Si Si O Si O Si O O O O Si O Si Si O O Si O O Si Si Si O O O Si O Si O O O Si Si Si Si O O O O O O O O O O O Si Si O O Si O O Si O O O O Hf O O O O O O O O O O O Hf Hf Hf O Hf O O O O O Hf Hf O O Hf O Hf O O O Hf O O O O Hf Hf O O Hf O O O O Hf Hf O O Hf Hf O O Hf O O Hf O O O Hf Hf O O O Hf O Hf O Hf O Zr Zr O O Pr O O O O Pr Pr O O O Pr Pr Pr O O O O", "tags": "111010101100101011100001100001100000100110101101111001101110001000011100111121222112111212221112212122221211222122212111211211122111122112212222111111111111111111111", "positions_angstrom": [[4.81, 9.822, 11.361], [9.977, 9.742, 11.807], [1.318, 7.474, 10.113], [9.895, 1.526, 5.946], [4.345, 8.972, 16.53], [2.95, 8.216, 5.224], [4.781, 8.973, 12.693], [3.954, 6.67, 8.649], [6.042, 0.394, 11.507], [6.904, 1.396, 12.408], [7.539, 0.433, 5.178], [5.524, 9.154, 5.149], [1.142, 7.394, 11.724], [8.316, 4.594, 7.59], [9.195, 0.251, 10.87], [4.426, 3.384, 8.472], [3.566, 2.84, 12.21], [7.157, 4.806, 8.672], [1.998, 2.339, 10.183], [0.412, 2.685, 6.489], [1.203, 8.597, 7.136], [1.874, 0.763, 8.114], [1.94, 2.366, 6.073], [6.765, 6.284, 9.352], [8.198, 5.753, 13.299], [10.326, 4.081, 5.924], [7.068, 9.426, 5.619], [8.041, 10.284, 8.219], [0.317, 2.795, 8.118], [4.995, 8.966, 9.969], [2.653, 1.648, 11.512], [9.375, 7.399, 7.17], [2.1, 6.208, 6.718], [9.219, 7.242, 5.552], [4.06, 9.236, 5.879], [2.875, 1.327, 6.924], [1.397, 1.28, 12.45], [3.12, 4.274, 8.144], [8.546, 5.795, 5.227], [6.664, 5.531, 10.82], [8.445, 1.4, 11.838], [1.636, 7.568, 5.946], [7.315, 5.912, 14.655], [5.764, 4.244, 8.119], [7.459, 4.198, 10.181], [4.887, 3.423, 11.448], [8.265, 1.59, 6.055], [3.975, 8.286, 8.911], [0.67, 6.528, 13.072], [4.707, 2.837, 9.962], [8.021, 10.203, 9.835], [0.289, 7.352, 5.019], [3.415, 0.221, 5.88], [9.548, 6.655, 13.308], [2.52, 8.484, 9.675], [9.588, 9.929, 7.883], [5.175, 5.026, 11.337], [4.255, 1.622, 15.988], [10.27, 1.06, 9.958], [7.849, 1.303, 7.634], [10.303, 8.498, 7.933], [2.657, 5.803, 8.193], [1.565, 6.035, 9.382], [7.112, 9.356, 7.251], [8.732, 4.411, 6.046], [4.313, 8.902, 7.43], [8.168, 8.371, 5.018], [0.965, 1.698, 9.109], [6.168, 2.87, 12.286], [10.46, 8.064, 9.471], [4.19, 2.051, 7.57], [7.878, 3.098, 5.553], [4.403, 9.628, 18.448], [0.918, 2.623, 19.957], [1.05, 5.411, 20.333], [5.594, 8.013, 18.752], [0.982, 3.713, 23.968], [6.311, 2.834, 17.893], [4.484, 3.714, 23.968], [0.984, 8.963, 23.968], [9.736, 1.304, 21.959], [2.686, 0.46, 18.3], [0.316, 2.685, 15.339], [7.984, 8.962, 23.968], [1.18, 9.466, 18.75], [4.225, 3.058, 17.291], [6.405, 6.568, 19.83], [4.485, 8.962, 23.968], [2.605, 6.543, 19.643], [6.235, 9.28, 22.148], [6.232, 1.306, 21.959], [9.735, 9.279, 22.148], [4.461, 5.749, 20.086], [1.29, 7.558, 14.22], [0.256, 3.838, 16.924], [2.733, 7.812, 23.539], [4.481, 6.522, 23.906], [8.17, 7.672, 19.676], [9.735, 2.562, 23.541], [2.167, 3.208, 17.308], [4.484, 5.147, 22.438], [7.986, 3.713, 23.969], [7.986, 6.521, 23.909], [4.486, 1.272, 23.915], [9.739, 6.376, 19.881], [2.734, 4.031, 22.15], [2.734, -0.189, 14.195], [4.544, 0.196, 20.31], [9.735, 4.027, 22.146], [6.234, 2.562, 23.542], [9.735, 7.811, 23.54], [9.768, 7.777, 16.884], [0.984, 6.52, 23.912], [4.486, -0.1, 22.443], [2.728, 6.558, 21.955], [1.545, 9.141, 16.806], [0.985, 1.272, 23.914], [9.577, 5.309, 18.197], [7.931, 3.884, 18.463], [1.117, 7.267, 16.296], [2.736, 1.31, 21.96], [7.921, 0.135, 20.234], [9.725, 1.481, 19.799], [2.734, 2.564, 23.543], [10.006, 0.045, 18.332], [4.898, 4.476, 16.076], [2.593, 1.692, 19.956], [6.236, 4.03, 22.15], [6.235, 6.555, 21.956], [6.216, 1.462, 19.744], [7.95, 5.19, 20.303], [1.035, 0.126, 20.397], [7.921, 2.6, 20.021], [7.986, -0.103, 22.441], [0.984, 5.149, 22.439], [4.273, 2.646, 19.372], [8.375, 4.103, 16.367], [7.984, 1.271, 23.91], [0.986, -0.101, 22.442], [10.601, 5.553, 15.831], [7.986, 5.146, 22.439], [9.738, 6.555, 21.957], [6.234, 7.812, 23.538], [2.735, 9.283, 22.151], [1.023, 9.727, 13.242], [8.492, 6.285, 16.45], [2.54, 6.406, 17.554], [2.99, 8.495, 19.421], [10.472, 3.047, 13.161], [1.084, 5.008, 12.951], [8.444, 4.155, 13.252], [10.547, -0.07, 14.612], [7.371, 6.3, 12.014], [4.943, 10.172, 14.679], [5.142, 6.771, 16.64], [7.176, 7.838, 16.402], [6.102, 0.216, 18.163], [0.615, 7.661, 19.274], [6.721, 3.427, 15.013], [1.779, 0.887, 15.99], [8.01, 9.309, 18.084], [9.574, 2.664, 18.096], [6.842, 5.688, 17.986], [3.486, 0.305, 11.187], [6.825, 1.168, 14.006]]}, "notes_on_the_results": {"known_limit": "Where our DFT code holds a lanthanide's 4f shell in the core, it uses pslibrary's PAW files with an added f projector. That projector was set by agreement with VASP, so a repeat in VASP isn't wholly independent. "}, "run_times": ["melt and quench of 2 cells with the learned potential PET-MAD, 64 runs (165 atoms): 2,134 to 5,197 s each on 4 vCPUs (AMD EPYC, Intel Xeon).", "r²SCAN relaxation in our DFT code, 128 runs (165 atoms): 143 to 984 s each on 16 vCPUs (AMD EPYC, Intel Xeon).", "HSE06 single point in our DFT code, 4 runs (165 atoms): 661 to 1,002 s each on 16 vCPUs (AMD EPYC, Intel Xeon)."]}